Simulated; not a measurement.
{"formula": "LaMg6In2", "space_group": "P4/mmm", "property": "electric field gradients and quadrupole couplings", "method": {"name": "r²SCAN", "program": "dft", "known_error": "In our tests on 74 crystals, 83 quadrupole couplings of various elements lay typically 10% from the measured ones, and within 25% four times in five, though small ones can be far off."}, "notes": ["The gradients are for atoms at rest. Vzz is the tensor's principal value of largest size. A coupling is the size of eQVzz/h, for the isotope's tabulated quadrupole moment Q (Stone, IAEA, INDC(NDS)-0833, 2021). A site's number counts its element's sites in the structure's order.", "Spin–orbit coupling is left out, which can move the gradients at and beside In. In our tests it moved some heavy elements' by next to nothing, and Bi's in Bi₂Se₃ by over half."], "caution": "Some of these results are doubtful; see the notes after them.", "structure": {"cell": {"a": 4.606, "c": 10.585}, "sites": [["La", "1a", 0, 0, 0], ["Mg", "1b", 0, 0, 0.5], ["Mg", "1d", 0.5, 0.5, 0.5], ["Mg", "4i", 0, 0.5, 0.294], ["In", "2h", 0.5, 0.5, 0.131]], "relaxed_in": "r²SCAN", "starting_structure": "a calculated one from the Alexandria database"}, "values": {"sites": {"La": {"Vzz_1e21_V_per_m2": 5.35, "asymmetry": 0.0, "isotope": "139La", "quadrupole_coupling_size_MHz": 26.6, "highest_NQR_line_MHz": 5.71}, "Mg1": {"Vzz_1e21_V_per_m2": -0.35, "asymmetry": 0.0, "isotope": "25Mg", "quadrupole_coupling_size_MHz": 1.67, "highest_NQR_line_MHz": 0.5}, "Mg2": {"Vzz_1e21_V_per_m2": 0.08, "asymmetry": 0.0, "isotope": "25Mg", "quadrupole_coupling_size_MHz": 0.387, "highest_NQR_line_MHz": 0.116}, "Mg3": {"Vzz_1e21_V_per_m2": 0.61, "asymmetry": 0.65, "isotope": "25Mg", "quadrupole_coupling_size_MHz": 2.95, "highest_NQR_line_MHz": 0.826}, "In": {"Vzz_1e21_V_per_m2": 6.14, "asymmetry": 0.0, "Vzz_axis": "along c (towards a neighbouring In)", "isotope": "115In", "quadrupole_coupling_size_MHz": 115, "highest_NQR_line_MHz": 19.1}}}, "ground_state": {"method": "r²SCAN", "program": "dft", "energy_above_hull_meV_per_atom": 17, "magnetic_order": "none"}, "notes_on_the_results": {"notes": ["By Löwdin's projections, In's p orbital along the axis of Vzz holds 0.99 electrons, and the two across it 1.09 each on average. These counts move charge from anions to cations, so they compare only between sites with like neighbours, and to about 0.03 electron. In our tests an imbalance of under 0.2 electron followed the gradient poorly.", "At La, Mg1, Mg2 and Mg3, a coarser mesh of k-points may change the gradient by up to a quarter, or by 0.04 × 10²¹ V/m² where it is small."]}, "run_times": {"this_property": ["r²SCAN single point with electric field gradients (9 atoms, 1,800 k-points): 10 s on 16 vCPUs (AMD EPYC).", "r²SCAN single point with electric field gradients (9 atoms, 784 k-points): 21 s on 4 vCPUs (AMD EPYC).", "r²SCAN single point (9 atoms, 384 k-points): 17 s on 4 vCPUs (AMD EPYC).", "Together these used 5.2 vCPU-minutes."]}}